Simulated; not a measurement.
{"formula": "CuInSeS", "space_group": "I2_12_12_1", "property": "refractive index and optical absorption", "method": {"name": "r²SCAN by independent particles, moved to HSE06's gap, without excitons, local fields, phonons or spin–orbit coupling", "program": "dft", "known_error": "In our tests on 54 crystals with direct gaps over 1.2 eV, it missed the refractive index measured below the gap by 3% on average, while Abbe numbers were about a quarter too high, and absorption near the edge was often only half the measured."}, "notes": ["The onsets share the error of HSE06's gap. In our tests on 80 compounds of Cu or Ag, HSE06 missed the measured gap by 0.35 eV on average, and was usually too narrow.", "The remaining notes are on the crystal's structure and ground state.", "r²SCAN puts Cu's and Ag's filled d levels too high, so such a compound's gap is typically 0.6 to 1.1 eV too narrow, and can close."], "caution": "Some of these results are doubtful; see the notes after them.", "values": {"refractive_index_at_long_wavelengths": 2.89, "electronic_permittivity": 8.36, "refractive_index_at_589_nm": 3.0, "refractive_index_at_589_nm_by_polarisation": {"along a": 3.01, "along b": 3.04, "along c": 2.95}, "birefringence_at_long_wavelengths": 0.067, "birefringence_at_589_nm": 0.095, "abbe_number": null, "onset_of_direct_absorption_at_1_per_μm_eV": 1.02, "onset_above_band_gap_eV": 0.03, "onset_of_direct_absorption_at_10_per_μm_eV": 2.2, "direct_absorption_at_589_nm_per_μm": 9.2, "efficiency_of_an_ideal_solar_cell_0.5_μm_thick_by_direct_absorption_percent": 30.3}, "structure": {"cell": {"a": 5.653, "b": 5.663, "c": 11.411}, "sites": [["Cu", "4c", 0, 0.25, 0.14], ["In", "4c", 0, 0.25, 0.6274], ["Se", "4b", 0.25, 0.4639, 0], ["S", "4a", 0.2275, 0, 0.25]], "relaxed_in": "r²SCAN", "starting_structure": "a calculated one from the Materials Project"}, "ground_state": {"method": "r²SCAN", "program": "dft", "energy_above_hull_meV_per_atom": 5, "magnetic_order": "none"}, "notes_on_the_results": {"notes": ["Every transition is moved up by 0.79 eV, which makes the least direct gap 0.98 eV, as in HSE06. That is also its band gap.", "The transition across r²SCAN's least direct gap, at Γ, is allowed: its Kane energy 2|p|²/m is 1.5 eV, as a mean over polarisations (0.00 along a, 0.00 along b and 4.4 along c). Another strong transition lies only 0.05 eV higher, and isn't counted.", "The polarisations' onsets lie close together: their spread, from where one reaches 1 per μm to where all do, is 0.05 eV.", "Up to 8 eV, the mean ε₂, smoothed, has peaks of 6.4 at 2.9 eV and 8.6 at 6.0 eV.", "Light of 589 nm lies above the direct gap, so the index there is the real part of a complex one, which we haven't tested and which can change fast with the wavelength. The mean index rises by 0.2191 from 656 to 486 nm, for an Abbe number of 9.1, which doesn't count, since the crystal absorbs at or near those wavelengths.", "Sunlight (AM1.5G) offers 49.1 mA/cm² above the band gap of 0.98 eV, of which a film 500 nm thick on a mirror, with no reflection at its front, absorbs 47.4. With only the radiative loss of a perfect absorber with that gap, a film's efficiency would be 30.3%. That is as uncertain as the absorption near the edge.", "The shift exceeds the gap that it corrects, so the strength of the absorption near the edge is uncertain."]}, "run_times": {"this_property": ["HSE06 single point, 2 runs (8 atoms, 75 k-points): 33 to 40 s each on 16 vCPUs.", "HSE06 single point with band energies (8 atoms, 75 k-points, bands at 4 k-points): 46 s on 16 vCPUs (AMD EPYC).", "r²SCAN single point with independent-particle optics, 2 runs (8 atoms, 200 k-points): 24 s (1 k-point for the optics, 11 empty bands) and 5.9 min (35 empty bands) on 4 vCPUs (AMD EPYC).", "Together these used 57 vCPU-minutes."]}}